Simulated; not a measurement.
{"formula": "La3Ag", "space_group": "Imm2", "property": "optical response and colour of a metal", "method": {"name": "r²SCAN", "program": "dft", "known_error": "In our tests on 21 metals, its reflectance near 633 nm missed the measured one by 4 percentage points in the median, but by 19 to 28 in copper, TiN and AuAl₂, and in an earlier test by 38 in VN."}, "notes": ["The spectrum is that of independent particles, without local fields or spin–orbit coupling. The free electrons' damping isn't calculated, but taken as 0.1 eV. The transitions between bands are smeared by 0.1 eV, and their lifetimes, which would smooth peaks and dips, are left out.", "A reflectance is a flat surface's at normal incidence, and the colour is that of its mirror reflection in daylight. They and ε are means over polarisations. The film is free-standing and has that mean ε, and the sunlight is AM1.5G. The sphere is far smaller than the wavelength, and a value for a range is a mean over photon energy.", "r²SCAN puts the filled d bands of Ag too high, so any transitions from them begin too low, in a true metal by some tenths of an eV. r²SCAN misplaces the f levels of La, so the transitions from or to them are unreliable.", "The lowest plasmon is taken as the first energy at which ε₁ rises through zero with an ε₂ under 2, or under 5 if that zero is sharp. The strongest peak of energy loss can lie far higher. Over 8 eV ε₁ often grazes zero, so the plasmon can be many eV wide, and another zero could have counted. Its energy hasn't been tested against measurement."], "caution": "The crystal's structure or ground state is in some doubt; see the notes after the results.", "structure": {"cell": {"a": 3.744, "b": 11.526, "c": 5.941}, "sites": [["La", "2a", 0, 0, 0], ["La", "4d", 0, 0.2105, 0.4109], ["Ag", "2b", 0, 0.5, 0.0581]], "relaxed_in": "r²SCAN", "starting_structure": "a calculated one from the Alexandria database"}, "values": {"unscreened_plasma_energy_of_free_electrons_eV": 2.66, "least_unscreened_plasma_energy_over_polarisations_eV": 2.56, "polarisation_of_plasmon_and_onset": "none, as they are those of the mean ε", "lowest_plasmon_eV": 10.01, "interband_onset_eV": null, "reflectance_percent": {"450 nm": 62, "550 nm": 70, "633 nm": 70, "650 nm": 72}, "permittivity_at_633_nm": {"ε1": -14, "ε2": 18}, "interband_ε2": {"0.5 eV": 153, "0.75 eV": 87, "1 eV": 46, "1.25 eV": 37, "1.5 eV": 35, "2 eV": 18, "3 eV": 8.4, "5 eV": 3.8}, "plasmonic_quality_−ε1/ε2_at_633_nm": 0.79, "colour_CIELAB": {"L*": 86, "a*": -2, "b*": 5, "C*": 6}, "sunlight_absorbed_by_an_opaque_piece_percent": 30, "daylight_through_a_10_nm_film_percent": 25, "width_of_hyperbolic_range_eV": 0.0, "absorption_of_a_small_sphere_in_water_um2_per_um3": {"400 to 700 nm": 19, "700 to 1350 nm": 3.6}, "mean_interband_ε2_from_800_to_2500_nm": 64}, "ground_state": {"method": "r²SCAN", "program": "dft", "energy_above_hull_meV_per_atom": 28, "magnetic_order": "none"}, "notes_on_the_results": {"notes": ["The free electrons' plasma energy is 2.66 eV (2.6 along a, 2.8 along b and 2.6 along c). The mean ε₁ first rises through zero at 0.17 eV, but with an ε₂ of 209 that is too damped to count as a plasmon. The lowest zero that is sharp, or has little loss, is the plasmon at 10.01 eV.", "The mean ε₂ of the transitions between bands is already over 1 at 0.3 eV, the lowest energy that is looked at, so no onset is given. A clear window, in which it stays under 1 just above the plasmon, is looked for only where the plasmon lies under 5 eV.", "At 633 nm, depending on the polarisation, it reflects 72% along a, 71% along b and 69% along c, a contrast of 3 points.", "The absorption of a small sphere of it in water has no strong, clear peak between 0.5 and 5 eV, but rises to 123 μm² per μm³ by 5 eV. The sphere's plasmon needs ε₁ near −3.5 and a small ε₂.", "From 0.46 eV to 0.56 eV, ε₁ is negative for one polarisation and positive for another. But to count as hyperbolic it has to be larger in size than ε₂ in both, and no such range is 0.05 eV wide. Within that stretch it comes nearest at 0.51 eV, where ε is −15 + 143i along a, 18 + 152i along b and 17 + 174i along c.", "The remaining notes are on the crystal's structure and ground state.", "Another structure of this formula, one from Alexandria in space group P4/mmm, lies 7 meV per atom below the crystal."]}, "run_times": {"this_property": ["r²SCAN single point with independent-particle optics (4 atoms, 480 k-points, 240-point k-mesh for the optics, 98 bands, k·p interpolation between the k-points): 1.9 min on 4 vCPUs (Intel Xeon)."]}}